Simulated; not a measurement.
{"formula": "Sr2MgPt", "space_group": "R3m", "property": "one free layer's structure and bands, and the energy to peel it off the crystal", "method": {"name": "r²SCAN+rVV10", "program": "dft", "known_error": "In our tests its exfoliation energies lay within the wide scatter of measurements for three crystals and 35% under the one measurement for a fourth, and of gapless layers only graphene has been compared, whose work function it put 0.3 eV too low."}, "notes": ["The layer's values leave out spin–orbit coupling.", "The layer was relaxed with about 14 Å of vacuum between its images, keeping its symmetry, and wasn't tested for distortions or unstable vibrations. Its cell is converged to about 0.3% by its stress, with any steps made between relaxations in fixed cells.", "The space group and the ground state are the bulk crystal's, as are the sizes of the errors in the later notes, though their warnings about the method hold for the layer too."], "caution": "Some of these results are doubtful; see the notes after them.", "values": {"exfoliation_energy_meV_per_Å2": 36.6, "exfoliation_energy_meV_per_atom": 162, "layer_band_gap_eV": 0.0, "layer_states_at_fermi_level_per_eV_per_atom": 0.58, "layer_work_function_eV": 2.6, "layer_magnetic_order": "none", "layer_thickness_between_outermost_nuclei_Å": 4.08, "layer_strain_when_freed_percent": 0.4, "layer_spacing_in_the_crystal_Å": 7.83, "shortest_contact_between_layers_Å": 4.49}, "structure": {"free_layer": {"layer_group_in_its_standard_setting": "p-6m2", "cell": {"a": 4.533, "b": 4.533, "gamma": 120.0}, "columns": ["element", "x", "y", "height_Å"], "atoms": [["Sr", 0.0, 0.0, -2.039], ["Sr", 0.0, 0.0, 2.039], ["Mg", 0.3333, 0.6667, 0.0], ["Pt", 0.6667, 0.3333, 0.0]], "relaxed_in": "r²SCAN+rVV10"}, "bulk_crystal": {"cell": {"a": 4.518, "c": 23.486}, "sites": [["Sr", "3a", 0, 0, 0], ["Sr", "3a", 0, 0, 0.1776], ["Mg", "3a", 0, 0, 0.422], ["Pt", "3a", 0, 0, 0.7567]], "relaxed_in": "r²SCAN+rVV10", "starting_structure": "a calculated one from the Alexandria database"}}, "ground_state": {"method": "r²SCAN+rVV10", "program": "dft", "energy_above_hull_meV_per_atom": 69, "magnetic_order": "none"}, "notes_on_the_results": {"notes": ["Those differ slightly, which adds to the error of any difference between the runs, and can by itself fail a check.", "The shortest contact between the crystal's layers is Sr–Sr, which may be partly a chemical bond, unlike those in the van der Waals crystals of our tests.", "The remaining notes are on the crystal's structure and ground state.", "No moments are counted, by the atomic spheres and the net moment, but the run that gives the ground state's energy is spin-polarised, which the real crystal may not be. Its spin density's absolute value adds up to 0.12 μB per atom. Other results here may be for a state without spin."]}, "run_times": {"this_property": ["r²SCAN+rVV10 single point (4 atoms, 1,296 k-points): 41 s on 4 vCPUs (AMD EPYC).", "r²SCAN+rVV10 single point (4 atoms, 1,296 k-points): 26 s on 16 vCPUs (AMD EPYC).", "r²SCAN+rVV10 single point, 4 runs (4 atoms, 144 k-points, cell with vacuum): from 15 s to 66 s (spin-polarised) on 4 vCPUs (AMD EPYC), summing to 2.7 min.", "r²SCAN+rVV10 relaxation in a fixed cell, 3 runs (4 atoms, 144 k-points, cell with vacuum, 3 steps): 44 to 49 s each on 4 vCPUs (AMD EPYC), summing to 2.3 min.", "r²SCAN+rVV10 single point with band energies (4 atoms, 144 k-points, bands at 90 k-points, cell with vacuum): 37 s on 4 vCPUs (AMD EPYC).", "Together these used 32 vCPU-minutes."]}}